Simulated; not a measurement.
{"formula": "W3Te4Se2", "space_group": "P3m1", "property": "electronic permittivity and Born charges", "method": {"name": "HSE06 perturbation theory, with the ions held, on the structure from r²SCAN+rVV10", "program": "dft", "known_error": "In our tests of HSE06 on 19 crystals without moments, the electronic permittivity was typically 2% from the measured one, and at worst 35% too low."}, "notes": ["The indices and the reflectance, at normal incidence, hold well below the gap and above the vibrations, and the polarisability is by Clausius and Mossotti's relation. A single permittivity is a mean over directions, and the single index and the reflectance follow from the mean electronic permittivity. The principal indices are listed lowest first, and the birefringence is their spread.", "Tensors have x along a and y in the plane of a and b, and a Born tensor is that of the atom at its site's listed position, with a row for each direction of the field. An element's sites are numbered in the structure's order.", "The structure's stability wasn't tested in HSE06.", "The remaining notes are on the crystal's structure and ground state.", "The ground state's two gaps alone don't show whether spin–orbit coupling has inverted the bands.", "With spin–orbit coupling a gap in r²SCAN+rVV10 is usually too narrow, unless the bands are inverted, so it needn't be nearer the real one than the gap without."], "caution": "Some of these results are doubtful; see the notes after them.", "structure": {"cell": {"a": 3.451, "c": 21.485}, "sites": [["W", "1a", 0, 0, 0], ["W", "1a", 0, 0, 0.348], ["W", "1b", "1/3", "2/3", 0.6652], ["Te", "1a", 0, 0, 0.5798], ["Te", "1a", 0, 0, 0.7506], ["Te", "1b", "1/3", "2/3", 0.0853], ["Te", "1b", "1/3", "2/3", 0.9146], ["Se", "1b", "1/3", "2/3", 0.2729], ["Se", "1b", "1/3", "2/3", 0.4232]], "relaxed_in": "r²SCAN+rVV10", "starting_structure": "a calculated one from the Alexandria database"}, "values": {"electronic_permittivity": 12.5, "refractive_index": 3.54, "principal_refractive_indices": [2.484, 3.962, 3.962], "birefringence": 1.478, "reflectance_below_the_gap": 0.313, "electronic_polarisability_Å3_per_formula_unit": 42.0, "electronic_permittivity_tensor": [[15.7, 0, 0], [0, 15.7, 0], [0, 0, 6.17]], "born_charges_e": [{"site": "W1", "mean": -2.07, "tensor": [[-2.68, 0, 0], [0, -2.68, 0], [0, 0, -0.84]]}, {"site": "W2", "mean": -0.98, "tensor": [[-1.12, 0, 0], [0, -1.12, 0], [0, 0, -0.68]]}, {"site": "W3", "mean": -2.08, "tensor": [[-2.7, 0, 0], [0, -2.7, 0], [0, 0, -0.83]]}, {"site": "Te1", "mean": 1.03, "tensor": [[1.35, 0, 0], [0, 1.35, 0], [0, 0, 0.4]]}, {"site": "Te2", "mean": 1.04, "tensor": [[1.35, 0, 0], [0, 1.35, 0], [0, 0, 0.42]]}, {"site": "Te3", "mean": 1.03, "tensor": [[1.33, 0, 0], [0, 1.33, 0], [0, 0, 0.42]]}, {"site": "Te4", "mean": 1.03, "tensor": [[1.35, 0, 0], [0, 1.35, 0], [0, 0, 0.41]]}, {"site": "Se1", "mean": 0.49, "tensor": [[0.56, 0, 0], [0, 0.56, 0], [0, 0, 0.34]]}, {"site": "Se2", "mean": 0.51, "tensor": [[0.57, 0, 0], [0, 0.57, 0], [0, 0, 0.37]]}]}, "ground_state": {"method": "r²SCAN+rVV10", "program": "dft", "energy_above_hull_meV_per_atom": 61, "magnetic_order": "none"}, "notes_on_the_results": {"notes": ["Those differ slightly, which adds to the error of any difference between the runs, and can by itself fail a check.", "The field's first k-mesh was too coarse, so HSE06's response is from a finer one.", "Where the gap without exact exchange is narrow or closed, as it is here, HSE06's electronic permittivity can be far off.", "Spin–orbit coupling may invert the bands, and these values, which leave it out, could then be far off.", "The remaining notes are on the crystal's structure and ground state.", "In a separate calculation of its elastic constants at 0 K, a strain lowered the structure's energy, so it came out mechanically unstable. These values are for it undistorted.", "In r²SCAN+rVV10, a gap as narrow as this crystal's is often half the real one, or less."]}, "run_times": {"this_property": ["HSE06 single point (9 atoms, 49 k-points): 23 s on 16 vCPUs (Intel Xeon).", "HSE06 DFPT permittivity and Born charges with their ground state (9 atoms, 49 k-points): 5.6 min on 32 vCPUs (Intel Xeon).", "HSE06 DFPT permittivity and Born charges with their ground state (9 atoms, 200 k-points, further k-points of its own for the field's response): 6.6 min on 32 vCPUs (Intel Xeon).", "Together these used 6.6 vCPU-hours."]}}